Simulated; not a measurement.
{"formula": "NdTe2", "space_group": "P4/nmm", "property": "relaxed structure and ground state", "method": {"name": "r²SCANh", "program": "our DFT code", "in_general": "The crystal is relaxed with density functional theory in our DFT code, a plane-wave PAW code, using r²SCANh, a hybrid of r²SCAN with a tenth of exact exchange, with spin. DFT starts from a learned potential's guess (PET-MAD or PET-OMat) where that lies near the starting structure, and from the starting structure too where the guess goes far. A few collinear magnetic orders are tried wherever a moment survives, and the relaxation keeps the starting symmetry unless such an order lowers it. All this is at 0 K, for perfectly ordered crystals, without zero-point energy, spin–orbit coupling, a Hubbard U or long-range dispersion forces. Here r²SCAN relaxes each crystal first and searches its magnetic orders. r²SCANh then relaxes it again on a coarser k-mesh, and its energy is corrected to the usual mesh by the change that r²SCAN shows between the two. That leaves an error of about 2 meV per atom in an insulator, and up to 20 in a metal. Where both functionals give a crystal no moments and a gap of over 0.15 eV, and r²SCAN shows that the coarser mesh displaces its structure, that is corrected in the same way.", "caveats": ["Holding 4f in the core can leave false steps in formation energy against La and Lu, which keep it in the valence. We haven't measured them in r²SCANh. A frozen 4f shell overstates the lanthanides' contraction. In our r²SCAN tests against measured cells, insulators' volumes were typically 2% too large with Pr or Nd and 1 to 2% too small with Dy to Tm, against 0.5% too large with Y, La or Lu.", "Our PAW files hold the 4f electrons of Nd in the core, as those of a trivalent ion, so its 4f moments and levels are left out unless a method treats that shell by name."]}, "notes": ["Nd is calculated as trivalent, with its 4f electrons held in the core, so their moment and levels are left out. Its PAW file is pslibrary's, regenerated by Quantum ESPRESSO 7.5's atomic code with an added f projector that was set by agreement with VASP.", "Holding 4f in the core can leave false steps in formation energy against La and Lu, which keep it in the valence. We haven't measured them in r²SCANh. A frozen 4f shell overstates the lanthanides' contraction. In our r²SCAN tests against measured cells, insulators' volumes were typically 2% too large with Pr or Nd and 1 to 2% too small with Dy to Tm, against 0.5% too large with Y, La or Lu.", "r²SCANh began from r²SCAN's result, and ran on a coarser k-mesh. Its energy is corrected to the usual mesh by the change that r²SCAN shows between the two, which in a metal leaves it uncertain by 5 to 20 meV per atom."], "structure": {"origin_choice": 2, "cell": {"a": 4.501, "c": 9.162}, "sites": [["Nd", "2c", 0.25, 0.25, 0.2721], ["Te", "2a", 0.75, 0.25, 0], ["Te", "2c", 0.25, 0.25, 0.63]], "relaxed_in": "r²SCANh", "starting_structure": "a calculated one from the Materials Project", "before_relaxation": {"space_group": "P4/nmm", "origin_choice": 2, "cell": {"a": 4.514, "c": 9.171}, "sites": [["Nd", "2c", 0.25, 0.25, 0.2721], ["Te", "2a", 0.75, 0.25, 0], ["Te", "2c", 0.25, 0.25, 0.6297]]}}, "values": {"volume_Å3_per_atom": 30.94, "density_g_per_cm3": 7.15, "formation_energy_eV_per_atom": -1.527, "band_gap_eV": 0.0, "magnetic_order_without_4f_moments": "none"}, "notes_on_the_results": {"notes": ["Relaxed NdTe₂: space group P4/nmm, 6 atoms in the primitive cell, 30.94 Å³ per atom, 7.15 g/cm³", "Neighbours: Nd has 9 Te (1 at 3.28, 4 at 3.31 and 4 at 3.36 Å). Te1 has 4 Te at 3.18 Å and 4 Nd at 3.36 Å. Te2 has 5 Nd (1 at 3.28 and 4 at 3.31 Å).", "Formation energy: −1.527 eV per atom, from double hcp Nd (space group P6_3/mmc) and trigonal Te (space group P3_121).", "Magnetism: no moments. Nd's 4f moment is left out, since its 4f electrons are held in the core. No lower state with moments came from a search in r²SCAN.", "r²SCAN had relaxed the crystal to 31.13 Å³ per atom.", "Band gap (r²SCANh): none, so it is a metal."]}, "run_times": {"this_calculation": ["The learned potential PET-OMat, first guess at the structure, which DFT may not use (6 atoms): 10 s on 4 vCPUs (AMD EPYC).", "Our DFT code, r²SCAN single point, 7 runs (6 atoms): from 4 s (64 k-points) to 9 s (486 k-points) on 4 vCPUs (AMD EPYC), summing to 47 s.", "Our DFT code, r²SCAN relaxation (6 atoms, 196 k-points, 6 steps): 12 s on 4 vCPUs (AMD EPYC).", "Our DFT code, r²SCAN relaxation (6 atoms, 486 k-points, 4 steps): 7 s on 16 vCPUs (Intel Xeon).", "Our DFT code, r²SCANh relaxation (6 atoms, 64 k-points, 4 steps): 94 s on 16 vCPUs (AMD EPYC).", "Together these used 32 vCPU-minutes."]}}